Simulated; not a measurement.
{"formula": "Y2O3", "space_group": "C2/m", "property": "point defect", "of": {"defect": "Mg on Y's site", "site": ["Y", "4i", 0.4671, 0, 0.1866]}, "method": {"name": "HSE06 supercell at one k-point, with the atoms held where r²SCAN left them after a search in PBEsol, and corrected for its size", "program": "VASP 6.6.1, with our DFT code for the band gap and the permittivities, and pydefect 0.10.1 for the correction", "known_error": "Only two deep acceptors' levels were checked, which were 0.06 and 0.13 eV deeper than measured; it binds localised holes less deeply than our study in r²SCAN, by up to 2 eV in the widest gaps."}, "notes": ["This Mg has no valence electron left to give once the defect's charge is −1, so at +1 the further holes are on the host's atoms, some of which may have formed a new bond. Only the nearest neighbours are listed, so longer bonds may be left out.", "The remaining notes are on the crystal's structure and ground state.", "A real form can lie above another if it is made at high pressure or temperature. DFT can also misrank two forms, as r²SCAN puts rutile above anatase, and hcp Co above bcc.", "The gap in r²SCAN is typically 20 to 30% too narrow, by our tests."], "caution": "Some of these results are doubtful; see the notes after them.", "values": {"host_band_gap_eV": 5.61, "stable_charges": [1, -1], "further_charges_may_be_stable": true, "transition_levels": [{"charges": "+1/-1", "above_valence_band_eV": 0.68, "below_conduction_band_eV": 4.93}]}, "structure": {"cell": {"a": 13.947, "b": 3.489, "c": 8.613, "beta": 100.2}, "sites": [["Y", "4i", 0.1353, 0, 0.4875], ["Y", "4i", 0.1906, 0, 0.137], ["Y", "4i", 0.4671, 0, 0.1866], ["O", "2a", 0, 0, 0], ["O", "4i", 0.0291, 0, 0.6569], ["O", "4i", 0.2934, 0, 0.3767], ["O", "4i", 0.3254, 0, 0.0302], ["O", "4i", 0.3724, 0, 0.7177]], "relaxed_in": "r²SCAN", "starting_structure": "a calculated one from the Materials Project"}, "ground_state": {"method": "r²SCAN", "program": "our DFT code", "energy_above_hull_meV_per_atom": 34, "magnetic_order": "none"}, "notes_on_the_results": {"notes": ["Charges from +3 to −1 were calculated, in a supercell of 75 atoms whose images lie 10.2 Å apart. There, at one mean-value k-point, away from Γ, VASP relaxed 15 defect structures with PBEsol, and then, with r²SCAN, the best at each charge that the defect held. A relaxation stops, often at its first step in the second functional, once it is predicted to gain under 4 meV more in the first or 8 meV in the second, and that gain is counted. One that runs out of steps may have up to 50 meV left. The size correction (after Kumagai and Oba) uses a static permittivity of 17 to 26 by axis. Of three sites it is on the one that is lowest at a charge of −1, by 0.37 and 0.45 eV in PBEsol. Its other charges were started only there, and on another site its levels may differ.", "VASP then ran HSE06 on three of the defect's structures and on the perfect cell, with the atoms held. Those are the states that were stable in r²SCAN or might become so, and the hybrid hasn't tested any other charge. The valence-band top is the perfect cell's highest level, moved by r²SCAN's step from its k-point to the true top, and the gap of 5.6 eV is HSE06's by our DFT code.", "As the Fermi level rises through the gap, the defect's charge goes from +1 to −1. (+1/−1) lies 0.68 eV above the valence-band top and 4.93 eV below the conduction-band bottom. It takes more than one electron at once, but there the charge 0 lies 0.00 eV higher, so near that a negative U isn't shown.", "Counting from the valence-band top, the study from r²SCAN's energies, in the same gap, has (+1/0) unsettled at 0.05 eV; (0/−1) at 1.02 eV. That study's energy at a charge of 0 isn't plain r²SCAN's, whose self-interaction tends to spread a carrier. The trapped hole's energy is taken from its orbital, as calculated in the same structure without that carrier.", "At a charge of −1, it has 4 O at 2.05 to 2.10 Å, where Y had 6 O at 2.19 to 2.47 Å (of which 2 O are now 2.71 Å away). At a charge of +1, it has 6 O at 2.04 to 2.62 Å, where Y had 6 O at 2.19 to 2.47 Å, and lies 0.3 Å off the site, and one O atom has moved 1.0 Å towards the defect's site.", "At a charge of +1, HSE06 leaves a force of 0.9 eV/Å, net of any in the perfect cell, on an atom, so that state might gain up to some tenths of an eV by relaxing. With self-interaction taken out, the study in r²SCAN traps a hole 1.02 eV from the valence-band top, at a charge of 0. Methods can differ by half an eV or more on such a carrier, even on one structure.", "HSE06 often makes so wide a gap too narrow, by a few tenths of an eV or, in the widest, by over 2 eV, so levels may lie further from one edge or both than is given, and one just inside the true gap may be missed.", "The remaining notes are on the crystal's structure and ground state.", "The crystal lies 34 meV per atom above another structure of this formula, a measured one (COD 1513300) in space group Ia-3."]}, "run_times": {"this_property": ["Our DFT code, r²SCAN single point (15 atoms, 60 k-points): 8 s on 4 vCPUs (AMD EPYC).", "Our DFT code, HSE06 single point with band energies (15 atoms, 36 k-points, bands at 3 k-points): 51 s on 16 vCPUs (AMD EPYC).", "Our DFT code, r²SCAN single point with band energies (15 atoms, 108 k-points, bands at 4 k-points): 9 s on 4 vCPUs (AMD EPYC).", "Our DFT code, r²SCAN DFPT Γ-point phonons, permittivity and Born charges with their ground state (15 atoms, 60 k-points, further k-points of its own for the field's response): 31 s on 16 vCPUs (Intel Xeon).", "pydefect, finite-size charge corrections, 26 runs: 2 to 3 s each on 4 vCPUs, summing to 58 s.", "Its runs, timed or not, include those on the perfect crystal, and the semilocal search for the defect's structures."]}}